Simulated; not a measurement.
{"material": "amorphous SiO₂/largely crystalline HfO₂ with an oxide layer of 75% Gd and 25% Be", "family": "dipole layers between amorphous silica and largely crystalline hafnia", "design": {"dopant": "Be", "codopant": "Gd", "share": 75}, "added_cations_1e14_per_cm2": {"Be": 1.81, "Gd": 5.44}, "method": "Learned potentials made this structure. NEP89 quenched the two films, and PET-MAD relaxed them, and then, with every mass set to 25 u, melted the middle of the stack at 5000 K, held it at 3200 K for 4.5 ps, cooled it to 1400 K in 9 ps and then to 100 K, and relaxed it. r²SCAN in VASP at 420 eV (PAW, Γ point, dipole correction) then relaxed it for up to 12 steps, towards 0.12 eV/Å. Atoms tagged 0 stayed where the potentials put them, and those tagged 2 moved as one body. A threshold shift is the vacuum step of a blank, which is the same stack with a layer of HfO₂, less this stack's. The learned potential is poor for open 4f shells, so it melted Y in place of Gd, and only the DFT relaxation tells the two apart. There Gd is trivalent, with its 4f electrons held in the core, so their levels are left out of the gap. Our DFT code has no PAW file of Eu, Gd or Yb with 4f in the core, so VASP calculated these cells. The undoped ones are our DFT code's.", "check_against_measurements": "This method missed its check: for six elements, differences between mean shifts were 0.32 V off, where 0.25 was allowed and predicting no change gives 0.44. That supports a large change's direction, and not its size. The other quantities are unchecked. No measured shift was compared for Be. Measured with Gd alone, in other stacks: about −0.35 V from a cap of unknown dose, though +0.11 V without the gate's silicon overlayer (Caraveo-Frescas et al., Applied Physics Letters, 2012).", "limits": "There is no silicon channel, gate metal or fixed charge, and the layer was put at the interface by hand. The potentials have no explicit long-range electrostatics. PET-MAD's energies favour large dipoles more than r²SCAN's do, so it probably exaggerates differences between layers. The slab's free faces can set its gap. The melt's height is fixed by an assumed volume for each oxide, which the added thickness mostly repeats.", "note": "This is one small glass. Its step scatters from glass to glass by 0.6 to 1.2 V, depending on the layer, so only the mean of many is a prediction. A state's shares are of its weight inside VASP's PAW spheres, and another division would give other shares.", "zero_of_the_shifts": "The blank only adds HfO₂ to HfO₂, which should shift nothing, yet its vacuum step lies 0.26 ± 0.05 V from that of the stack with no layer, for an unknown cause. So the zero of these shifts is unsure by about that much, and those from the blank were mostly more negative than the measured ones.", "threshold_shift_of_all_cells_V": {"mean": -0.339, "standard_error": 0.062, "cells": 125, "mean_from_the_stack_with_no_layer": -0.072}, "r2SCAN": {"vacuum_step_hafnia_less_silica_eV": 0.003, "slab_gap_eV": 3.636, "highest_filled_state_shares": {"O": 0.94, "Si": 0.0, "Hf": 0.06, "Gd": 0.0, "Be": 0.0}, "lowest_empty_state_shares": {"O": 0.17, "Si": 0.0, "Hf": 0.71, "Gd": 0.12, "Be": 0.0}, "threshold_shift_V": -1.293, "largest_force_left_eV_per_angstrom": 0.266, "dopants": {"Be": {"effective_coordination_number": 3.56, "oxygen_bond_angstrom": 1.621, "share_of_its_oxygens_on_Si": 0.5, "share_of_its_oxygens_on_Hf": 0.75}, "Gd": {"effective_coordination_number": 4.85, "oxygen_bond_angstrom": 2.253, "share_of_its_oxygens_on_Si": 0.54, "share_of_its_oxygens_on_Hf": 0.46}}, "Si_O_Si_bridges": 40, "oxygens_on_one_Si": 16, "O_O_bonds": 0}, "structure_from_the_learned_potentials": {"cell_angstrom": [10.5, 10.5, 29.0], "elements": "O Si O Si O O O Si Si Si Si O O O O O O O Si O O O O O O O O Si Si O O O Si Si Si Si O O O O O Si O Si Si O O Si O O O Si Si Si O O Si O O O O O O O O O O Si Si O O Si O O O Hf Hf O O O O Hf Hf O O Hf O O O Hf Hf O Hf O O O O O O Hf Hf Hf O Hf Hf O O O O O O O O O Hf Hf Hf O O O O Hf Hf O O O Hf O O Hf O Hf Hf O Hf O O O O Hf O O O O O Gd Gd O Be O O Gd O O Gd O O Gd O Be O O Gd", "tags": "0001110010001000011100110010001011000011000011100001111111001111101111101221112211222212211111211122221112111111111222212222221111212121221222221111111111111111111", "positions_angstrom": [[5.39, 8.342, 5.829], [2.246, 3.444, 5.913], [2.34, 6.485, 7.897], [3.661, 8.692, 11.04], [9.178, 5.136, 10.674], [3.324, 10.335, 11.023], [1.194, 2.421, 5.195], [0.856, 8.887, 6.411], [7.974, 4.275, 10.014], [4.861, 2.137, 6.527], [2.404, 6.354, 6.268], [0.125, 1.775, 7.52], [10.482, 1.776, 13.348], [1.341, 10.381, 5.974], [5.27, 7.155, 8.145], [6.27, 3.005, 6.539], [5.158, 4.375, 8.388], [3.446, 3.71, 10.151], [2.086, 0.907, 10.952], [8.517, 4.524, 13.294], [3.773, 2.955, 5.62], [7.704, 4.504, 8.423], [1.574, 10.254, 14.028], [3.466, 4.474, 12.788], [3.962, 6.274, 5.899], [1.108, 8.76, 8.009], [3.71, 7.941, 12.456], [6.443, 4.4, 7.392], [5.823, 9.786, 6.443], [7.312, 9.922, 5.854], [7.348, 0.155, 10.315], [1.628, 7.661, 5.673], [7.332, 5.369, 12.518], [6.701, 1.01, 13.714], [0.986, 2.712, 8.5], [5.941, 8.342, 9.0], [6.418, 5.698, 6.4], [5.719, 9.681, 8.071], [2.588, 8.031, 10.025], [9.435, 9.233, 10.536], [4.353, 1.982, 8.079], [0.433, 1.247, 6.017], [5.031, 0.62, 5.969], [8.786, 10.09, 6.406], [0.31, 0.208, 13.114], [5.182, 8.534, 10.415], [3.323, 1.049, 19.814], [1.553, 7.498, 8.91], [9.752, 8.802, 6.144], [9.444, 0.815, 5.555], [1.853, 4.984, 5.578], [2.702, 3.774, 11.598], [0.229, 5.086, 10.241], [4.165, 6.717, 16.684], [0.824, 0.151, 11.571], [2.56, 2.138, 11.996], [7.049, 1.703, 10.725], [5.637, 2.285, 10.224], [0.121, 3.906, 9.148], [8.699, 10.322, 8.022], [7.518, 8.251, 9.268], [6.809, 4.711, 11.1], [6.238, 5.246, 13.775], [0.484, 6.565, 9.669], [1.674, 1.687, 9.593], [2.088, 3.343, 7.512], [1.28, 4.563, 11.359], [8.404, 9.649, 9.437], [4.62, 3.094, 9.234], [8.218, 2.669, 10.173], [7.12, 1.793, 12.352], [5.295, 6.881, 6.543], [6.129, 0.616, 20.076], [7.656, 0.605, 23.801], [7.328, 9.355, 21.987], [10.215, 5.944, 19.503], [9.136, 2.862, 14.289], [9.492, 7.403, 18.244], [10.097, 0.61, 23.75], [4.799, 9.361, 21.791], [3.131, 2.695, 15.632], [8.651, 4.226, 17.223], [0.966, 4.105, 22.276], [2.405, 4.104, 23.803], [4.846, 7.609, 23.749], [8.802, 5.855, 23.376], [5.887, 4.037, 20.149], [7.656, 4.105, 23.805], [2.079, 2.355, 21.988], [5.253, 9.157, 19.615], [1.774, 9.167, 15.879], [10.179, 0.097, 15.908], [4.751, 2.404, 19.569], [7.503, 3.541, 15.454], [2.406, 0.604, 23.802], [6.051, 9.722, 17.803], [8.024, 9.032, 15.622], [6.318, 7.589, 20.12], [7.328, 2.356, 21.989], [3.55, 5.854, 23.377], [3.551, 9.353, 23.376], [6.216, 4.106, 22.277], [6.575, 4.674, 17.475], [6.377, 5.676, 19.185], [7.228, 0.779, 18.392], [2.078, 9.355, 21.988], [1.019, 2.275, 17.857], [8.384, 5.87, 15.809], [3.795, 5.251, 15.998], [0.047, 5.018, 17.747], [8.369, 5.146, 19.189], [5.455, 1.67, 14.486], [8.819, 10.201, 18.619], [3.65, 10.022, 15.502], [1.76, 2.434, 19.672], [0.965, 0.605, 22.277], [8.802, 2.355, 23.378], [10.097, 4.11, 23.746], [10.051, 2.362, 21.792], [3.285, 3.475, 18.715], [7.657, 7.605, 23.802], [0.966, 7.605, 22.274], [8.801, 9.355, 23.377], [2.406, 7.603, 23.8], [10.05, 9.364, 21.79], [10.049, 5.864, 21.791], [1.684, 9.316, 19.654], [5.684, 2.041, 17.805], [0.767, 0.629, 20.04], [9.22, 7.586, 16.348], [2.078, 5.854, 21.988], [10.237, 0.727, 17.745], [6.215, 7.605, 22.276], [1.27, 9.752, 17.755], [6.215, 0.604, 22.276], [2.813, 7.589, 16.608], [7.328, 5.854, 21.99], [10.097, 7.61, 23.747], [0.89, 4.202, 20.167], [3.551, 2.354, 23.378], [4.801, 2.361, 21.794], [4.846, 4.109, 23.749], [4.847, 0.606, 23.748], [4.799, 5.864, 21.792], [10.216, 3.549, 15.704], [5.742, 9.36, 15.623], [3.27, 1.236, 14.199], [9.502, 9.801, 13.438], [8.945, 10.186, 14.984], [6.372, 9.956, 13.428], [7.624, 6.918, 12.394], [7.979, 8.917, 12.139], [5.148, 7.335, 15.492], [8.63, 2.196, 17.769], [5.284, 3.391, 16.12], [0.402, 7.815, 15.418], [0.916, 7.558, 20.133], [4.246, 6.246, 13.703], [3.454, 8.702, 19.297], [7.544, 4.993, 14.805], [8.032, 1.077, 14.667], [4.913, 6.668, 18.097], [1.774, 3.985, 16.714]]}, "structure_after_r2SCAN": {"cell_angstrom": [10.5, 10.5, 29.0], "elements": "O Si O Si O O O Si Si Si Si O O O O O O O Si O O O O O O O O Si Si O O O Si Si Si Si O O O O O Si O Si Si O O Si O O O Si Si Si O O Si O O O O O O O O O O Si Si O O Si O O O Hf Hf O O O O Hf Hf O O Hf O O O Hf Hf O Hf O O O O O O Hf Hf Hf O Hf Hf O O O O O O O O O Hf Hf Hf O O O O Hf Hf O O O Hf O O Hf O Hf Hf O Hf O O O O Hf O O O O O Gd Gd O Be O O Gd O O Gd O O Gd O Be O O Gd", "tags": "0001110010001000011100110010001011000011000011100001111111001111101111101221112211222212211111211122221112111111111222212222221111212121221222221111111111111111111", "positions_angstrom": [[5.39, 8.342, 5.829], [2.246, 3.444, 5.913], [2.34, 6.485, 7.897], [3.614, 8.784, 11.007], [9.169, 5.153, 10.673], [3.205, 10.392, 10.974], [1.194, 2.421, 5.195], [0.856, 8.887, 6.411], [7.936, 4.33, 10.034], [4.861, 2.137, 6.527], [2.404, 6.354, 6.268], [0.125, 1.775, 7.52], [10.324, 2.084, 13.452], [1.341, 10.381, 5.974], [5.27, 7.155, 8.145], [6.27, 3.005, 6.539], [5.158, 4.375, 8.388], [3.392, 3.772, 10.118], [2.003, 0.987, 11.006], [8.406, 4.722, 13.34], [3.773, 2.955, 5.62], [7.704, 4.504, 8.423], [1.37, 10.556, 14.206], [3.453, 4.552, 12.794], [3.962, 6.274, 5.899], [1.108, 8.76, 8.009], [3.629, 8.098, 12.446], [6.443, 4.4, 7.392], [5.823, 9.786, 6.443], [7.312, 9.922, 5.854], [7.257, 0.228, 10.293], [1.628, 7.661, 5.673], [7.275, 5.564, 12.495], [6.506, 1.251, 13.775], [0.986, 2.712, 8.5], [5.941, 8.342, 9.0], [6.418, 5.698, 6.4], [5.719, 9.681, 8.071], [2.579, 8.037, 10.014], [9.364, 9.384, 10.616], [4.353, 1.982, 8.079], [0.433, 1.247, 6.017], [5.031, 0.62, 5.969], [8.786, 10.09, 6.406], [0.15, 0.51, 13.24], [5.135, 8.592, 10.386], [2.922, 1.453, 19.903], [1.553, 7.498, 8.91], [9.752, 8.802, 6.144], [9.444, 0.815, 5.555], [1.853, 4.984, 5.578], [2.693, 3.863, 11.591], [0.21, 5.105, 10.226], [3.924, 7.061, 16.708], [0.719, 0.364, 11.718], [2.514, 2.243, 11.992], [6.97, 1.768, 10.744], [5.555, 2.348, 10.258], [0.121, 3.906, 9.148], [8.699, 10.322, 8.022], [7.515, 8.286, 9.268], [6.779, 4.835, 11.093], [6.149, 5.557, 13.731], [0.456, 6.58, 9.634], [1.632, 1.705, 9.606], [2.088, 3.343, 7.512], [1.271, 4.643, 11.354], [8.354, 9.71, 9.466], [4.568, 3.118, 9.23], [8.148, 2.723, 10.203], [7.014, 1.876, 12.36], [5.295, 6.881, 6.543], [5.738, 1.122, 20.196], [7.187, 1.1, 23.869], [6.859, 9.85, 22.055], [9.862, 6.447, 19.589], [8.959, 3.121, 14.459], [8.996, 7.852, 18.381], [9.628, 1.105, 23.818], [4.33, 9.857, 21.859], [2.874, 3.05, 15.778], [8.387, 4.634, 17.323], [0.497, 4.6, 22.344], [1.936, 4.599, 23.87], [4.377, 8.105, 23.817], [8.333, 6.35, 23.444], [5.487, 4.5, 20.204], [7.187, 4.6, 23.873], [1.61, 2.85, 22.056], [4.94, 9.651, 19.721], [1.556, 9.555, 16.064], [9.9, 0.542, 16.049], [4.352, 2.844, 19.679], [7.297, 3.878, 15.513], [1.937, 1.099, 23.87], [5.814, 10.202, 17.95], [7.847, 9.31, 15.7], [5.904, 8.03, 20.195], [6.859, 2.852, 22.057], [3.082, 6.35, 23.445], [3.082, 9.849, 23.444], [5.747, 4.602, 22.345], [6.355, 5.07, 17.556], [6.104, 6.103, 19.272], [6.919, 1.282, 18.57], [1.609, 9.85, 22.056], [0.616, 2.741, 17.999], [8.143, 6.209, 15.83], [3.551, 5.607, 16.0], [-0.279, 5.586, 17.793], [8.073, 5.536, 19.3], [5.27, 2.018, 14.476], [8.472, 10.68, 18.781], [3.426, 10.411, 15.689], [1.358, 2.905, 19.796], [0.496, 1.1, 22.345], [8.333, 2.851, 23.446], [9.628, 4.606, 23.814], [9.582, 2.858, 21.86], [2.88, 3.908, 18.86], [7.188, 8.1, 23.87], [0.497, 8.101, 22.342], [8.332, 9.85, 23.445], [1.937, 8.099, 23.868], [9.581, 9.86, 21.858], [9.58, 6.359, 21.859], [1.473, 9.831, 19.797], [5.332, 2.479, 17.948], [0.387, 1.088, 20.121], [8.989, 7.883, 16.456], [1.609, 6.349, 22.056], [9.934, 1.117, 17.909], [5.746, 8.1, 22.344], [0.981, 10.184, 17.897], [5.746, 1.1, 22.344], [2.586, 7.948, 16.68], [6.86, 6.35, 22.058], [9.628, 8.105, 23.815], [0.478, 4.675, 20.239], [3.082, 2.85, 23.446], [4.332, 2.856, 21.862], [4.377, 4.604, 23.817], [4.378, 1.102, 23.816], [4.33, 6.359, 21.86], [9.983, 3.932, 15.83], [5.53, 9.694, 15.783], [3.058, 1.6, 14.322], [9.335, 10.119, 13.562], [8.746, 10.508, 15.119], [6.166, 10.188, 13.548], [7.628, 7.089, 12.278], [7.872, 9.148, 12.261], [4.92, 7.658, 15.518], [8.311, 2.628, 17.854], [5.068, 3.749, 16.209], [0.184, 8.219, 15.601], [0.568, 8.101, 20.193], [4.106, 6.437, 13.733], [3.188, 9.157, 19.277], [7.38, 5.295, 14.833], [7.802, 1.368, 14.771], [4.661, 6.98, 18.116], [1.505, 4.416, 16.845]]}, "run_times": ["melt and quench of 2 cells with the learned potential PET-MAD, 64 runs (163 atoms): 2,070 to 7,181 s each on 4 vCPUs (AMD EPYC, Intel Xeon).", "r²SCAN relaxation in VASP, 127 runs (163 atoms): 736 to 7,932 s each on 16 vCPUs (AMD EPYC, Intel Xeon).", "HSE06 single point in VASP, 4 runs (163 atoms): 1,262 to 3,246 s each on 16 vCPUs (AMD EPYC)."]}